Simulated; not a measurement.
{"material": "amorphous SiO₂/largely crystalline HfO₂ with an oxide layer of 75% Lu and 25% Ho", "family": "dipole layers between amorphous silica and largely crystalline hafnia", "design": {"dopant": "Ho", "codopant": "Lu", "share": 75}, "added_cations_1e14_per_cm2": {"Ho": 1.81, "Lu": 5.44}, "method": "Learned potentials made this structure. NEP89 quenched the two films, and PET-MAD relaxed them, and then, with every mass set to 25 u, melted the middle of the stack at 5000 K, held it at 3200 K for 4.5 ps, cooled it to 1400 K in 9 ps and then to 100 K, and relaxed it. r²SCAN in our DFT code at 500 eV (PAW, Γ point, dipole correction) then relaxed it for up to 12 steps, towards 0.12 eV/Å. Atoms tagged 0 stayed where the potentials put them, and those tagged 2 moved as one body. The undoped stacks' and crystalline oxides' values were calculated beforehand in our DFT code, with the same PAW files. A threshold shift is the vacuum step of a blank, which is the same stack with a layer of HfO₂, less this stack's. The learned potential is poor for open 4f shells, so it melted Y in place of Ho, and only the DFT relaxation tells the two apart. There Ho is trivalent, with its 4f electrons held in the core, so their levels are left out of the gap.", "check_against_measurements": "This method missed its check: for six elements, differences between mean shifts were 0.32 V off, where 0.25 was allowed and predicting no change gives 0.44. That supports a large change's direction, and not its size. The other quantities are unchecked. No measured shift was compared for Ho. No measured shift was compared for Lu.", "limits": "There is no silicon channel, gate metal or fixed charge, and the layer was put at the interface by hand. The potentials have no explicit long-range electrostatics. PET-MAD's energies favour large dipoles more than r²SCAN's do, so it probably exaggerates differences between layers. The slab's free faces can set its gap. The melt's height is fixed by an assumed volume for each oxide, which the added thickness mostly repeats.", "note": "This is one small glass. Its step scatters from glass to glass by 0.6 to 1.2 V, depending on the layer, so only the mean of many is a prediction. A state's shares are as our DFT code divides it among the atoms, and another division would give other shares.", "caution": "Some of these results are doubtful; see the notes after them.", "zero_of_the_shifts": "The blank only adds HfO₂ to HfO₂, which should shift nothing, yet its vacuum step lies 0.26 ± 0.05 V from that of the stack with no layer, for an unknown cause. So the zero of these shifts is unsure by about that much, and those from the blank were mostly more negative than the measured ones. This layer's mean shift is negative from the blank and positive from the stack with no layer, so the calculation doesn't show which way it moves a threshold.", "threshold_shift_of_all_cells_V": {"mean": -0.136, "standard_error": 0.077, "cells": 128, "mean_from_the_stack_with_no_layer": 0.129}, "r2SCAN": {"vacuum_step_hafnia_less_silica_eV": 0.347, "slab_gap_eV": 3.436, "highest_filled_state_shares": {"O": 0.87, "Si": 0.01, "Hf": 0.03, "Lu": 0.09, "Ho": 0.01}, "lowest_empty_state_shares": {"O": 0.63, "Si": 0.34, "Hf": 0.01, "Lu": 0.02, "Ho": 0.0}, "threshold_shift_V": -1.614, "largest_force_left_eV_per_angstrom": 0.047, "dopants": {"Ho": {"effective_coordination_number": 5.52, "oxygen_bond_angstrom": 2.256, "share_of_its_oxygens_on_Si": 0.25, "share_of_its_oxygens_on_Hf": 0.75}, "Lu": {"effective_coordination_number": 5.19, "oxygen_bond_angstrom": 2.188, "share_of_its_oxygens_on_Si": 0.42, "share_of_its_oxygens_on_Hf": 0.62}}, "Si_O_Si_bridges": 42, "oxygens_on_one_Si": 13, "O_O_bonds": 0}, "structure_from_the_learned_potentials": {"cell_angstrom": [10.5, 10.5, 29.0], "elements": "O O Si O O O O O O Si Si O Si Si Si O O O Si O O O Si O O O Si Si O O Si O O O Si O Si O O Si O O O O O Si O Si O Si Si O O Si Si Si O O O O O Si O O O O Si Si O O O O Hf O O Hf Hf O O Hf O O O Hf O O O O O O O O O Hf O O O Hf Hf O O Hf O Hf O O Hf O Hf O Hf O O O Hf O Hf Hf O O O O O Hf Hf O Hf Hf Hf Hf O O O O O O Hf O O O O Hf O O Lu O Lu Lu O O Ho O Lu Ho O O O O O O O Lu O Lu", "tags": "01111011100000101111101111100001011011100010001001100011011011101101010121122121111122211211222211222111122221212111122222112112111111221122222211111111111111111111", "positions_angstrom": [[4.499, 5.243, 8.006], [1.962, 2.679, 9.701], [6.457, 5.458, 11.285], [5.829, 1.599, 12.36], [0.742, 2.233, 17.735], [5.368, 9.921, 7.836], [5.679, 6.068, 12.611], [10.286, 0.11, 10.541], [1.779, 4.327, 11.831], [0.792, 3.009, 8.656], [7.914, 2.068, 6.382], [8.447, 5.785, 8.515], [2.76, 0.124, 5.642], [0.438, 2.083, 5.872], [9.042, 6.231, 9.994], [2.792, 8.955, 5.228], [7.878, 6.2, 11.129], [9.667, 7.749, 9.867], [8.075, 0.278, 16.444], [10.092, 5.111, 10.646], [1.386, 8.49, 10.917], [0.823, 3.657, 5.487], [4.753, 7.378, 12.942], [6.008, 1.357, 9.798], [9.528, 8.809, 12.242], [8.162, 1.65, 11.132], [10.475, 5.62, 14.852], [3.788, 9.513, 8.029], [1.086, 4.467, 7.938], [6.609, 2.054, 5.377], [2.963, 7.455, 6.059], [3.011, 6.634, 9.815], [4.731, 3.863, 5.752], [6.634, 3.833, 11.156], [4.179, 5.523, 9.542], [4.02, 1.155, 5.223], [2.717, 3.255, 11.019], [3.935, 8.132, 11.722], [5.602, 8.74, 13.346], [8.201, 5.135, 7.058], [9.337, 1.757, 5.629], [6.716, 5.608, 6.489], [10.465, 2.543, 11.955], [8.079, 3.522, 7.086], [2.84, 0.066, 7.261], [6.01, 0.874, 8.252], [5.582, 6.084, 10.085], [5.057, 2.26, 5.91], [9.622, 5.495, 6.288], [9.692, 1.638, 10.712], [6.618, 2.166, 11.124], [3.342, 8.028, 7.536], [1.396, 0.926, 5.182], [5.08, 5.308, 6.477], [2.887, 8.117, 10.471], [0.167, 4.315, 11.958], [7.493, 1.018, 7.573], [7.346, 10.437, 17.89], [2.427, 10.156, 13.232], [1.676, 6.366, 6.076], [3.908, 4.163, 10.402], [6.085, 9.185, 14.959], [9.911, 2.637, 9.454], [4.261, 6.503, 5.678], [3.458, 9.399, 9.619], [4.025, 10.327, 18.058], [0.707, 5.04, 6.425], [10.298, 8.922, 10.881], [0.707, 1.94, 7.454], [1.396, 5.03, 15.316], [5.08, 1.998, 7.522], [2.971, 2.006, 12.026], [9.103, 4.645, 22.28], [9.267, 9.614, 16.4], [0.293, 10.265, 18.198], [3.851, 2.058, 23.385], [7.351, 2.059, 23.387], [5.474, 2.263, 19.863], [5.6, 6.008, 23.76], [0.375, 0.765, 16.338], [9.139, 2.136, 19.575], [0.166, 7.637, 18.127], [0.473, 4.829, 18.217], [9.181, 8.846, 18.549], [0.347, 8.782, 22.004], [9.104, 3.203, 23.809], [3.851, 8.781, 22.0], [5.567, 4.922, 20.003], [3.665, 7.05, 14.072], [3.855, 6.059, 21.801], [1.893, 1.882, 15.116], [9.077, 4.924, 20.134], [7.345, 8.78, 22.002], [9.096, 9.894, 22.287], [7.349, 6.061, 21.801], [9.096, 0.759, 23.759], [2.117, 4.855, 20.21], [0.313, 6.249, 19.678], [5.599, 9.897, 22.29], [7.355, 3.531, 21.993], [2.1, 3.2, 23.803], [0.383, 1.05, 19.725], [5.689, 10.206, 20.05], [1.368, 1.278, 13.352], [1.99, 10.028, 16.199], [0.351, 6.062, 21.8], [5.604, 4.647, 22.278], [5.6, 0.762, 23.766], [0.348, 7.304, 23.39], [9.062, 10.162, 20.126], [3.849, 7.305, 23.39], [4.014, 7.698, 18.258], [9.095, 8.449, 23.814], [5.504, 4.938, 16.333], [5.565, 3.871, 18.202], [9.077, 7.461, 20.039], [7.422, 6.301, 19.741], [0.349, 2.058, 23.383], [2.099, 6.005, 23.756], [3.853, 3.529, 21.991], [2.099, 0.759, 23.756], [0.347, 0.81, 21.8], [7.38, 5.107, 18.096], [7.25, 1.257, 19.624], [7.346, 7.305, 23.391], [2.06, 7.337, 19.869], [2.084, 3.67, 18.55], [2.099, 9.892, 22.284], [5.606, 8.84, 18.418], [3.835, 6.36, 19.738], [5.718, 7.462, 19.963], [2.138, 10.192, 20.123], [2.127, 2.208, 19.929], [7.456, 7.738, 18.025], [3.857, 0.81, 21.802], [2.099, 8.448, 23.812], [3.856, 1.044, 19.691], [2.326, 7.477, 16.401], [7.346, 0.811, 21.803], [0.351, 3.53, 21.989], [5.596, 8.452, 23.818], [2.103, 4.644, 22.278], [9.1, 6.007, 23.758], [5.602, 3.205, 23.804], [9.131, 8.842, 14.246], [7.329, 7.92, 14.809], [1.969, 8.422, 14.666], [4.456, 0.108, 12.679], [3.583, 5.03, 18.134], [10.444, 0.236, 14.291], [9.095, 3.622, 17.908], [7.049, 2.553, 17.987], [2.104, 8.729, 18.163], [3.373, 5.753, 15.972], [3.806, 2.499, 17.789], [5.511, 8.57, 16.336], [4.825, 10.492, 14.779], [0.101, 7.274, 14.53], [9.144, 5.358, 15.779], [7.264, 10.414, 15.084], [8.936, 1.64, 16.386], [7.204, 6.299, 16.259], [10.137, 4.888, 13.344], [3.634, 0.914, 16.248]]}, "structure_after_r2SCAN": {"cell_angstrom": [10.5, 10.5, 29.0], "elements": "O O Si O O O O O O Si Si O Si Si Si O O O Si O O O Si O O O Si Si O O Si O O O Si O Si O O Si O O O O O Si O Si O Si Si O O Si Si Si O O O O O Si O O O O Si Si O O O O Hf O O Hf Hf O O Hf O O O Hf O O O O O O O O O Hf O O O Hf Hf O O Hf O Hf O O Hf O Hf O Hf O O O Hf O Hf Hf O O O O O Hf Hf O Hf Hf Hf Hf O O O O O O Hf O O O O Hf O O Lu O Lu Lu O O Ho O Lu Ho O O O O O O O Lu O Lu", "tags": "01111011100000101111101111100001011011100010001001100011011011101101010121122121111122211211222211222111122221212111122222112112111111221122222211111111111111111111", "positions_angstrom": [[4.499, 5.243, 8.006], [1.978, 2.684, 9.678], [6.489, 5.451, 11.253], [5.845, 1.61, 12.356], [0.811, 2.21, 17.711], [5.368, 9.921, 7.836], [5.705, 6.039, 12.574], [10.297, 0.122, 10.489], [1.8, 4.342, 11.792], [0.792, 3.009, 8.656], [7.914, 2.068, 6.382], [8.447, 5.785, 8.515], [2.76, 0.124, 5.642], [0.438, 2.083, 5.872], [9.066, 6.243, 9.98], [2.792, 8.955, 5.228], [7.902, 6.207, 11.107], [9.676, 7.762, 9.825], [8.146, 0.24, 16.43], [10.121, 5.122, 10.607], [1.392, 8.49, 10.889], [0.823, 3.657, 5.487], [4.802, 7.352, 12.924], [6.014, 1.346, 9.794], [9.522, 8.835, 12.189], [8.174, 1.644, 11.114], [10.546, 5.627, 14.803], [3.788, 9.513, 8.029], [1.086, 4.467, 7.938], [6.609, 2.054, 5.377], [2.963, 7.455, 6.059], [3.02, 6.626, 9.809], [4.731, 3.863, 5.752], [6.66, 3.83, 11.105], [4.196, 5.522, 9.547], [4.02, 1.155, 5.223], [2.735, 3.255, 11.005], [3.948, 8.098, 11.716], [5.663, 8.707, 13.299], [8.201, 5.135, 7.058], [9.337, 1.757, 5.629], [6.716, 5.608, 6.489], [10.485, 2.559, 11.92], [8.079, 3.522, 7.086], [2.84, 0.066, 7.261], [6.01, 0.874, 8.252], [5.609, 6.086, 10.056], [5.057, 2.26, 5.91], [9.622, 5.495, 6.288], [9.704, 1.648, 10.701], [6.634, 2.167, 11.117], [3.342, 8.028, 7.536], [1.396, 0.926, 5.182], [5.08, 5.308, 6.477], [2.896, 8.106, 10.473], [0.19, 4.323, 11.925], [7.493, 1.018, 7.573], [7.419, 10.394, 17.866], [2.482, 10.157, 13.217], [1.676, 6.366, 6.076], [3.936, 4.156, 10.39], [6.17, 9.134, 14.928], [9.906, 2.648, 9.436], [4.261, 6.503, 5.678], [3.47, 9.386, 9.616], [4.142, 10.296, 18.01], [0.707, 5.04, 6.425], [10.306, 8.938, 10.841], [0.707, 1.94, 7.454], [1.47, 5.022, 15.235], [5.08, 1.998, 7.522], [2.992, 2.009, 11.997], [9.202, 4.561, 22.238], [9.34, 9.578, 16.373], [0.369, 10.237, 18.163], [3.951, 1.974, 23.344], [7.451, 1.975, 23.346], [5.548, 2.2, 19.833], [5.7, 5.924, 23.719], [0.436, 0.76, 16.333], [9.23, 2.071, 19.567], [0.267, 7.601, 18.104], [0.568, 4.793, 18.173], [9.273, 8.79, 18.527], [0.447, 8.698, 21.962], [9.204, 3.119, 23.768], [3.95, 8.697, 21.959], [5.662, 4.854, 19.946], [3.74, 7.013, 14.063], [3.955, 5.975, 21.76], [1.955, 1.862, 15.094], [9.169, 4.837, 20.066], [7.445, 8.696, 21.961], [9.195, 9.81, 22.245], [7.449, 5.977, 21.76], [9.196, 0.675, 23.718], [2.222, 4.79, 20.164], [0.418, 6.199, 19.641], [5.698, 9.813, 22.248], [7.455, 3.447, 21.952], [2.2, 3.116, 23.762], [0.483, 1.004, 19.704], [5.783, 10.137, 20.018], [1.412, 1.269, 13.348], [2.05, 10.001, 16.18], [0.451, 5.978, 21.759], [5.703, 4.563, 22.237], [5.7, 0.678, 23.725], [0.448, 7.22, 23.348], [9.157, 10.094, 20.092], [3.949, 7.221, 23.348], [4.103, 7.673, 18.255], [9.195, 8.365, 23.773], [5.577, 4.941, 16.293], [5.661, 3.834, 18.15], [9.176, 7.393, 20.011], [7.522, 6.24, 19.704], [0.449, 1.974, 23.342], [2.199, 5.921, 23.715], [3.953, 3.445, 21.95], [2.199, 0.675, 23.715], [0.447, 0.726, 21.759], [7.48, 5.063, 18.038], [7.331, 1.198, 19.616], [7.446, 7.221, 23.349], [2.153, 7.276, 19.848], [2.18, 3.632, 18.504], [2.199, 9.808, 22.243], [5.705, 8.779, 18.396], [3.931, 6.305, 19.704], [5.828, 7.396, 19.932], [2.236, 10.133, 20.072], [2.231, 2.155, 19.873], [7.555, 7.694, 17.997], [3.957, 0.726, 21.761], [2.199, 8.364, 23.771], [3.949, 0.986, 19.672], [2.434, 7.432, 16.384], [7.446, 0.727, 21.762], [0.451, 3.446, 21.948], [5.696, 8.368, 23.777], [2.203, 4.56, 22.237], [9.199, 5.923, 23.717], [5.702, 3.121, 23.763], [9.218, 8.834, 14.224], [7.41, 7.899, 14.732], [2.073, 8.402, 14.678], [4.502, 0.07, 12.67], [3.66, 5.007, 18.077], [10.484, 0.24, 14.252], [9.181, 3.586, 17.985], [7.143, 2.516, 17.993], [2.191, 8.694, 18.162], [3.437, 5.702, 15.939], [3.904, 2.486, 17.702], [5.612, 8.481, 16.295], [4.893, 10.423, 14.756], [0.199, 7.277, 14.464], [9.221, 5.393, 15.719], [7.322, 10.386, 15.073], [9.006, 1.601, 16.384], [7.277, 6.273, 16.229], [10.164, 4.91, 13.298], [3.704, 0.87, 16.229]]}, "notes_on_the_results": {"known_limit": "Where our DFT code holds a lanthanide's 4f shell in the core, it uses pslibrary's PAW files with an added f projector. That projector was set by agreement with VASP, so a repeat in VASP isn't wholly independent. "}, "run_times": ["melt and quench of 2 cells with the learned potential PET-MAD, 64 runs (164 atoms): 2,231 to 6,120 s each on 4 vCPUs (AMD EPYC, Intel Xeon).", "r²SCAN relaxation in our DFT code, 128 runs (164 atoms): 119 to 1,340 s each on 16 vCPUs (AMD EPYC, Intel Xeon).", "HSE06 single point in our DFT code, 4 runs (164 atoms): 562 to 1,025 s each on 16 vCPUs (AMD EPYC, Intel Xeon)."]}